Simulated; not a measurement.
{"formula": "Mg(NH3)2I2", "space_group": "C2/m", "property": "spin–orbit splittings at the band edges", "method": {"name": "r²SCAN with spin–orbit coupling", "program": "dft", "known_error": "In our tests on 11 semiconductors with no atom heavier than tellurium, r²SCAN's split-off energies were typically 5% under the measured ones (in Carrier and Wei, arXiv:cond-mat/0403409), while its gaps are usually too narrow, and its spin splittings have had only one test against measurement (Sakano et al., arXiv:1205.3005)."}, "notes": ["The bands, and so the gap, were made self-consistent with spin–orbit coupling, with no atom moved.", "The crystal has an inversion, which with time reversal keeps every level twofold, so no band's spins are split.", "The remaining notes are on the crystal's structure and ground state.", "The gap in r²SCAN+rVV10 is typically 20 to 30% too narrow, by our tests.", "With spin–orbit coupling a gap in r²SCAN+rVV10 is usually too narrow, so it needn't be nearer the real one than the gap without."], "structure": {"cell": {"a": 8.918, "b": 8.704, "c": 4.268, "beta": 90.98}, "sites": [["Mg", "2a", 0, 0, 0], ["N", "4i", 0.2387, 0, 0.0033], ["H", "4i", 0.2838, 0, 0.7857], ["H", "8j", 0.216, 0.4069, 0.8846], ["I", "4h", 0, 0.2393, 0.5]], "relaxed_in": "r²SCAN+rVV10", "starting_structure": "a guess, made by putting other elements into another crystal's structure, and relaxing or resizing it with learned potentials"}, "values": {"r²SCAN_gap_without_the_coupling_eV": 4.33, "r²SCAN_gap_with_the_coupling_eV": 4.19, "valence_top_at": "Γ", "conduction_bottom_at": "Γ", "valence_spin_splitting_meV": 0, "valence_spin_splitting_coefficient_α_eV_Å": 0, "conduction_spin_splitting_meV": 0, "conduction_spin_splitting_coefficient_α_eV_Å": 0}, "ground_state": {"method": "r²SCAN+rVV10", "program": "dft", "energy_above_hull_meV_per_atom": 0, "magnetic_order": "none"}, "notes_on_the_results": {"notes": ["Without the coupling, neither edge is a threefold level that lies clear of the other bands, so no split-off energy is given."]}, "run_times": {"this_property": ["r²SCAN single point, 2 runs (11 atoms): 7 s (54 k-points) and 7 s (216 k-points) on 4 vCPUs (AMD EPYC).", "r²SCAN single point with band energies (11 atoms, 54 k-points, bands at 121 k-points): 5 s on 16 vCPUs (AMD EPYC).", "r²SCAN single point with band energies, 2 runs (11 atoms, 54 k-points): 6 s (bands at 21 k-points) and 6 s (bands at 11 k-points) on 4 vCPUs (AMD EPYC).", "r²SCAN+SOC single point with band energies (11 atoms, 54 k-points, with a search for the band edges over many further k-points): 7 s on 16 vCPUs (AMD EPYC).", "Together these used 4.9 vCPU-minutes."]}}